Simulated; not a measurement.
{"formula": "La3Mg3In8", "space_group": "Immm", "property": "relaxed structure and formation energy", "method": {"name": "r²SCAN", "program": "dft", "known_error": "On alloys and other crystals with few anions or none in our tests, it missed measured formation enthalpies by 0.05 eV per atom and volumes by 1.5% on average. Its competing phases and elements may have used any of our builds. Put on one zero, their energies agreed within 0.13 meV per atom in nine of ten, but about one magnetic run in fifty ended in another state."}, "notes": ["A learned potential took the relaxation's first steps, and DFT finished it. No distortion of lower symmetry was looked for, except any that an order of spins or orbitals brings, so the crystal may be unstable against one.", "The hull is built from a list of measured and predicted phases of these elements, in the same method. Most of those were relaxed by a learned potential and then loosely by DFT, which in a few left the potential's cell as it was.", "The states at the Fermi level are averaged over about 0.1 eV.", "A label such as La1 counts that element's sites, in the structure's order.", "The formation energy is relative to double hcp La, hcp Mg and tetragonal In.", "Our list of phases has no other structure of this formula, so none was compared."], "values": {"formation_energy_eV_per_atom": -0.506, "energy_above_hull_meV_per_atom": 5, "cohesive_energy_eV_per_atom": 3.09, "band_gap_eV": 0.0, "states_at_fermi_level_per_eV_per_atom": 0.37, "unenhanced_sommerfeld_coefficient_mJ_per_K2_per_mol_of_atoms": 0.86, "density_g_per_cm3": 6.35, "volume_Å3_per_atom": 26.29, "magnetic_order": "none", "dimensions_of_bonding": 3, "is_polar": false, "nearest_neighbours_Å": {"In–In": 2.87, "Mg–In": 2.92, "La–In": 3.42}, "neighbours": {"La1": "12 In (8 at 3.56 and 4 at 3.69 Å)", "La2": "10 In (4 at 3.42, 4 at 3.47 and 2 at 3.87 Å) and 4 Mg (2 at 3.55 and 2 at 3.74 Å)", "Mg1": "4 In at 3.02 Å, 4 Mg at 3.15 Å and 4 La at 3.74 Å [cuboctahedron]", "Mg2": "6 In (2 at 2.92 and 4 at 3.11 Å), 2 Mg at 3.15 Å and 2 La at 3.55 Å", "In1": "3 In (2 at 2.92 and 1 at 3.08 Å), 3 Mg (1 at 3.02 and 2 at 3.11 Å) and 4 La (2 at 3.42, 1 at 3.69 and 1 at 3.87 Å)", "In2": "4 In (1 at 2.87, 2 at 2.92 and 1 at 3.08 Å), 1 Mg at 2.92 Å and 4 La (2 at 3.47 and 2 at 3.56 Å)"}, "lowest_mixture_of_other_formulas": [{"formula": "LaIn3", "space_group": "P6_3/mmc", "share_of_atoms": 0.5, "formation_energy_eV_per_atom": -0.598, "structure_is_by_analogy": true}, {"formula": "LaMg2In2", "space_group": "I4/mmm", "share_of_atoms": 0.446, "formation_energy_eV_per_atom": -0.46, "structure_is_from": "OQMD"}, {"formula": "Mg2In", "space_group": "P-62m", "share_of_atoms": 0.054, "formation_energy_eV_per_atom": -0.13, "structure_is_from": "the Materials Project"}], "energy_above_that_mixture_meV_per_atom": 5}, "structure": {"cell": {"a": 4.763, "b": 10.773, "c": 14.348}, "sites": [["La", "2a", 0, 0, 0], ["La", "4i", 0, 0, 0.2989], ["Mg", "2d", 0.5, 0, 0.5], ["Mg", "4h", 0, 0.1913, 0.5], ["In", "8l", 0, 0.2884, 0.1386], ["In", "8l", 0, 0.3668, 0.3452]], "relaxed_in": "r²SCAN", "before_relaxation": {"source": "a calculated one from the Alexandria database", "space_group": "Immm", "cell": {"a": 4.771, "b": 11.016, "c": 14.169}, "sites": [["La", "2a", 0, 0, 0], ["La", "4i", 0, 0, 0.2999], ["Mg", "2d", 0.5, 0, 0.5], ["Mg", "4h", 0, 0.1859, 0.5], ["In", "8l", 0, 0.2893, 0.1395], ["In", "8l", 0, 0.3681, 0.3477]]}}, "notes_on_the_results": {"notes": ["The relaxed crystal is itself among the listed phases, one from Alexandria.", "No lower state came from starting with parallel or opposed spins."]}, "run_times": {"relaxation_and_ground_state": ["The learned potential PET-MAD, first guess at the structure, which DFT may not use (14 atoms): 14 s on 4 vCPUs (AMD EPYC).", "r²SCAN single point, 2 runs (14 atoms): 12 s (96 k-points, light settings) and 29 s (45 k-points, spin-polarised) on 4 vCPUs (AMD EPYC).", "r²SCAN single point, 9 runs: from 10 s (14 atoms, 288 k-points) to 18 s (28 atoms, 48 k-points, spin-polarised, light settings) on 16 vCPUs (AMD EPYC), summing to 2.0 min.", "r²SCAN relaxation (14 atoms, 135 k-points, 5 steps): 14 s on 16 vCPUs (AMD EPYC).", "r²SCAN single point with band energies (14 atoms, 135 k-points, bands at 118 k-points): 19 s on 16 vCPUs (AMD EPYC).", "Together these used 45 vCPU-minutes."]}}